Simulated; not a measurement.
{"formula": "ZnGeP2", "space_group": "I-42d", "property": "orbital make-up of the electronic states", "method": {"name": "r²SCAN, with Löwdin's projections of the states", "program": "our DFT code", "known_error": "In our tests on 61 crystals, our DFT code and VASP agreed within 0.05 eV on a centre and 1 point on a share nine times in ten, but another choice of orbitals often changes a share by 10 to 60% of itself, and typically moves a centre by 0.1 eV, or by 0.3 for an early metal's d and 0.7 for a metal's p."}, "notes": ["Our DFT code projects the states on free atoms' orbitals, made orthogonal by Löwdin's method, and our own script averages over energy, so counts and shares are approximate.", "A shell's centre is the mean energy of the middle 80% of its filled states, over all its element's atoms, and its marks are the means around their 10% and 90% points. Its count includes its share of the bonds, so a formally empty shell has one too.", "In our tests against measurement (in arXiv:1505.05245 and arXiv:2007.11150), r²SCAN put the d states of Zn and Cd 1.6 to 3.2 eV too high.", "Energies are from the valence-band top, and states are counted down to −17 eV. A shell may have gaps between its marks, so its centre is a mean and needn't be a level. Weight in a distant band can pull a mark far out, and the centre too.", "The shares of the highest filled and the lowest empty state are means over any states that are degenerate with them. Those within 0.3 eV can differ, since a flatter band nearby can outweigh that state.", "The rest of the states lies in shells that aren't named, such as most elements' outer s, or in no orbital, as between the atoms. Most metals' empty p shells aren't projected on, so their neighbours' counts and shares take in part of that weight.", "The remaining notes are on the crystal's structure and ground state.", "The gap in r²SCAN is typically 20 to 30% too narrow, by our tests."], "caution": "The crystal's structure or ground state is in some doubt; see the notes after the results.", "structure": {"cell": {"a": 5.447, "c": 10.73}, "sites": [["Zn", "4a", 0, 0, 0], ["Ge", "4b", 0, 0, 0.5], ["P", "8d", 0.2542, 0.25, 0.125]], "relaxed_in": "r²SCAN", "starting_structure": "a measured one from the Crystallography Open Database"}, "values": {"filled_shells": {"Zn 3d": {"electrons_per_atom": 10.0, "centre_eV": -6.95, "lower_mark_eV": -7.3, "upper_mark_eV": -6.4}, "Ge 4s": {"electrons_per_atom": 1.3, "centre_eV": -10.03, "lower_mark_eV": -13.2, "upper_mark_eV": -5.7}, "Ge 4p": {"electrons_per_atom": 2.4, "centre_eV": null, "lower_mark_eV": null, "upper_mark_eV": -2.1}, "P 3p": {"electrons_per_atom": 4.0, "centre_eV": -3.22, "lower_mark_eV": -7.2, "upper_mark_eV": -1.0}}, "shares_within_0.3_eV_of_the_valence_band_top_percent": {"P 3p": 85, "Ge 4p": 4, "Zn 3d": 4, "the rest": 7}, "shares_within_0.3_eV_of_the_conduction_band_bottom_percent": {"P 3p": 38, "Ge 4p": 20, "Ge 4s": 17, "Zn 3d": 1, "the rest": 24}, "shares_of_the_highest_filled_state_percent": {"P 3p": 88, "Zn 3d": 4, "Ge 4p": 4, "the rest": 4}, "shares_of_the_lowest_empty_state_percent": {"P 3p": 36, "Ge 4p": 25, "Ge 4s": 14, "Zn 3d": 1, "the rest": 23}}, "ground_state": {"method": "r²SCAN", "program": "our DFT code", "energy_above_hull_meV_per_atom": 0, "magnetic_order": "none"}, "notes_on_the_results": {"notes": ["Part of Ge 4p lies far down, among the s bands, which pull its lower mark down to −11.3 eV, and can pull its centre too, which comes out at −5.39 eV, so neither is given as a value.", "The remaining notes are on the crystal's structure and ground state.", "Learned potentials relaxed some other structures of this formula and put them higher, and DFT didn't calculate them, so one may still be lower."]}, "run_times": {"this_property": ["Our DFT code, r²SCAN single point with density of states (8 atoms, 5×5×5 k-mesh, 12×12×12 k-mesh for the density of states): 8 s on 16 vCPUs (AMD EPYC)."]}}